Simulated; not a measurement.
{"material": "amorphous Al₅₅Si₄₅ oxynitride with 6% N", "family": "silicate glasses and oxynitrides", "design": {"base": "Al", "second": "Si", "second_percent": 45, "third": null, "third_percent": 0, "fourth": null, "fourth_percent": 0, "nitrogen": 6}, "nominal_atomic_percent": {"Al": 20.56, "N": 3.76, "O": 58.86, "Si": 16.82}, "method": "One cell of this glass, which learned potentials quenched from the melt and DFT then relaxed. One cell's values scatter about the glass's. Springs kept the hot anions from pairing. So fast a quench leaves more disorder than a real glass has, and the composition may really crystallise or unmix. VASP then calculated the cells in r²SCAN+rVV10 at one k-point, without spin. A learned potential proposes how the ions follow a strain or a field, and directions in which it slides are pinned. That can leave one cell's modulus a fifth too high. The moduli are Voigt's averages, an upper bound. Neighbours are counted within 1.32 times the cation's usual distance to its three nearest anions, and their means are over the cations. The mean bond length averages each kind of bond's median. The formation energy is from the elements' crystals and molecules, with no correction. The electrons' responses are plain r²SCAN's. The spectrum is of independent electrons on a finer mesh, with the empty bands raised by HSE06's shift. Tauc's line is fitted where α is 30,000 to 200,000 per cm, and no gap is given where it ends well below the cells' lowest transitions. The index is at 633 nm, from ε∞ in a finite field, with that spectrum's dispersion.", "check_against_measurements": {"summary": "Against measurements on dense films and bulk glasses of oxides and oxynitrides, this method's mean error, and its root-mean-square error in a change, were: density 1% low and 5% (45 cases); Young's modulus 18% low and 21% (29 cases); index 1% high and 3% (34 cases); dielectric constant κ 3% low and 37% (76 cases); Tauc gap 13% low and 23% (31 cases, and 1 with no value). Over amorphous materials of all sorts, they were 1% high and 2% for 50 bond lengths, and 1% high and 13% for 53 coordination numbers. No formation energy or thermal conductivity was compared.", "properties": {"density": {"bar": "met", "least_change_taken_as_resolved": "12%"}, "Young's modulus": {"bar": "missed, with an error in a change of 21% (23% among films), against a bar of 11% and 64% for predicting no change", "least_change_taken_as_resolved": "26%"}, "refractive index": {"bar": "missed, with an error in a change of 4.1% among films, against a bar of 3.5% and 19% for predicting no change", "least_change_taken_as_resolved": "7%"}, "dielectric constant κ": {"bar": "missed, with an error in a change of 37% (45% among films), against a bar of 15% and 90% for predicting no change", "least_change_taken_as_resolved": "45%"}, "Tauc gap": {"bar": "missed, with an error in a change of 23%, against a bar of 9% and 39% for predicting no change", "least_change_taken_as_resolved": "26%"}, "mean bond length": {"bar": "missed, with an error in a change of 2.7% among films, against a bar of 2% and 22% for predicting no change", "least_change_taken_as_resolved": "4%"}, "mean coordination number": {"bar": "missed, with an error in a change of 13% (15% among films), against a bar of 10% and 69% for predicting no change", "least_change_taken_as_resolved": "17%"}}}, "atoms_in_the_cell": {"Al": 21, "N": 3, "O": 61, "Si": 17}, "density_g_per_cm3": 2.479, "youngs_modulus_gpa": 89.821, "mean_coordination": 4.132, "mean_bond_length_angstrom": 1.72, "formation_energy_ev_per_atom": -2.937, "static_dielectric_constant": 5.354, "refractive_index": 1.551, "tauc_gap_ev": 5.649, "bulk_modulus_gpa": 61.149, "shear_modulus_gpa": 35.78, "electronic_dielectric_constant": 2.372, "hse06_gap_between_levels_at_gamma_ev": 5.519, "failures": [], "structure_from_the_learned_potential": {"cubic_cell_side_angstrom": 11.137, "positions_angstrom": {"Al": [[10.606, 5.238, 3.577], [9.804, 0.909, 9.222], [7.148, 7.899, 6.912], [4.181, 10.771, 2.752], [2.626, 2.752, 7.262], [2.564, 10.772, 7.029], [10.821, 1.128, 0.682], [5.831, 1.6, 1.006], [8.163, 0.659, 6.529], [8.19, 0.323, 0.459], [6.635, 1.226, 9.05], [6.722, 8.814, 9.904], [0.505, 2.755, 4.752], [2.093, 0.529, 9.521], [9.165, 3.603, 7.618], [8.644, 2.656, 4.596], [9.657, 9.572, 2.636], [6.339, 8.714, 3.832], [2.491, 5.007, 8.68], [0.387, 2.882, 9.536], [9.829, 9.435, 11.068]], "N": [[0.622, 1.207, 10.22], [1.377, 5.917, 7.551], [9.84, 10.798, 1.291]], "O": [[5.721, 10.502, 3.652], [3.359, 0.929, 3.408], [0.029, 8.407, 7.469], [1.904, 7.763, 9.255], [7.299, 3.305, 3.812], [8.598, 8.673, 7.41], [4.542, 3.438, 10.474], [10.137, 3.552, 4.178], [8.109, 0.833, 4.53], [2.778, 3.796, 1.223], [2.869, 10.21, 10.547], [8.499, 2.496, 6.359], [5.914, 5.21, 9.308], [10.948, 1.199, 4.817], [10.992, 4.3, 10.305], [8.614, 4.842, 9.117], [5.779, 5.306, 3.266], [6.803, 1.259, 10.779], [8.205, 0.812, 8.344], [6.633, 10.945, 6.48], [0.521, 2.266, 1.681], [1.619, 10.21, 8.559], [5.404, 0.045, 8.806], [3.912, 4.073, 7.882], [10.024, 10.224, 9.108], [2.953, 5.459, 10.254], [2.796, 1.142, 8.056], [1.369, 10.5, 5.83], [6.181, 2.766, 8.416], [7.924, 9.618, 3.264], [5.423, 7.818, 2.713], [3.001, 1.918, 5.765], [1.78, 3.395, 8.699], [7.252, 6.221, 7.332], [0.429, 9.135, 10.879], [0.401, 5.775, 4.939], [8.003, 9.831, 10.725], [9.293, 6.204, 3.024], [9.454, 8.226, 1.39], [7.489, 7.237, 9.805], [4.099, 10.054, 6.765], [10.607, 9.781, 4.06], [4.635, 3.185, 4.227], [4.699, 5.742, 0.985], [7.208, 0.755, 2.0], [10.54, 6.746, 9.343], [5.574, 3.045, 1.839], [10.232, 2.448, 8.398], [7.212, 6.612, 1.428], [9.893, 10.706, 6.508], [6.533, 8.179, 5.378], [10.079, 4.837, 6.888], [6.127, 8.856, 8.129], [1.94, 3.057, 3.65], [4.653, 0.279, 1.047], [1.158, 3.57, 6.203], [0.577, 4.86, 2.29], [9.305, 1.501, 10.829], [5.282, 9.057, 10.876], [3.521, 9.45, 1.851], [9.361, 5.817, 0.37]], "Si": [[0.643, 7.185, 8.353], [9.929, 5.437, 10.082], [3.767, 4.643, 0.228], [9.925, 9.438, 7.666], [11.071, 10.785, 5.214], [7.261, 11.121, 3.432], [5.524, 10.279, 7.467], [0.448, 5.1, 6.385], [3.331, 2.262, 4.253], [1.635, 9.209, 9.869], [1.415, 3.54, 2.053], [7.288, 5.937, 8.892], [5.735, 6.385, 2.068], [8.809, 6.693, 1.586], [4.16, 9.905, 0.444], [5.151, 3.834, 8.979], [5.859, 3.708, 3.283]]}}, "structure_relaxed_by_dft": {"cubic_cell_side_angstrom": 11.137, "positions_angstrom": {"Al": [[10.597, 5.241, 3.575], [9.799, 0.905, 9.22], [7.145, 7.902, 6.911], [4.182, 10.772, 2.756], [2.628, 2.746, 7.255], [2.562, 10.767, 7.041], [10.819, 1.127, 0.678], [5.839, 1.596, 1.009], [8.167, 0.662, 6.529], [8.192, 0.326, 0.462], [6.641, 1.234, 9.054], [6.729, 8.818, 9.91], [0.501, 2.757, 4.754], [2.107, 0.529, 9.528], [9.166, 3.594, 7.626], [8.645, 2.657, 4.602], [9.658, 9.568, 2.637], [6.343, 8.715, 3.828], [2.493, 5.003, 8.673], [0.393, 2.876, 9.535], [9.819, 9.435, 11.076]], "N": [[0.629, 1.202, 10.222], [1.384, 5.92, 7.544], [9.837, 10.798, 1.293]], "O": [[5.722, 10.507, 3.658], [3.368, 0.95, 3.38], [0.034, 8.411, 7.476], [1.907, 7.756, 9.264], [7.289, 3.283, 3.823], [8.606, 8.663, 7.389], [4.538, 3.437, 10.463], [10.133, 3.555, 4.179], [8.124, 0.831, 4.536], [2.776, 3.79, 1.221], [2.869, 10.196, 10.552], [8.508, 2.494, 6.362], [5.911, 5.222, 9.308], [10.944, 1.203, 4.818], [10.985, 4.285, 10.309], [8.61, 4.836, 9.124], [5.792, 5.312, 3.261], [6.808, 1.258, 10.781], [8.203, 0.809, 8.344], [6.629, 10.961, 6.475], [0.512, 2.268, 1.682], [1.628, 10.209, 8.565], [5.397, 0.065, 8.805], [3.915, 4.072, 7.874], [10.018, 10.226, 9.104], [2.939, 5.456, 10.252], [2.796, 1.141, 8.054], [1.367, 10.509, 5.842], [6.201, 2.778, 8.418], [7.925, 9.614, 3.269], [5.43, 7.826, 2.7], [2.997, 1.916, 5.757], [1.776, 3.395, 8.688], [7.256, 6.224, 7.331], [0.412, 9.133, 10.873], [0.383, 5.774, 4.941], [8.001, 9.835, 10.721], [9.283, 6.203, 3.023], [9.441, 8.226, 1.392], [7.499, 7.244, 9.803], [4.097, 10.047, 6.779], [10.604, 9.78, 4.063], [4.623, 3.207, 4.222], [4.697, 5.734, 0.981], [7.209, 0.75, 2.003], [10.54, 6.734, 9.334], [5.576, 3.042, 1.837], [10.236, 2.439, 8.399], [7.208, 6.603, 1.411], [9.896, 10.71, 6.508], [6.522, 8.196, 5.384], [10.085, 4.833, 6.913], [6.148, 8.876, 8.136], [1.932, 3.061, 3.65], [4.664, 0.27, 1.043], [1.157, 3.568, 6.202], [0.573, 4.863, 2.295], [9.309, 1.497, 10.828], [5.283, 9.047, 10.875], [3.513, 9.452, 1.858], [9.361, 5.816, 0.369]], "Si": [[0.648, 7.181, 8.353], [9.928, 5.429, 10.084], [3.761, 4.641, 0.223], [9.924, 9.438, 7.663], [11.07, 10.786, 5.218], [7.267, 11.122, 3.439], [5.525, 10.291, 7.469], [0.448, 5.099, 6.387], [3.327, 2.273, 4.246], [1.628, 9.204, 9.873], [1.41, 3.542, 2.052], [7.292, 5.941, 8.895], [5.733, 6.387, 2.059], [8.804, 6.694, 1.581], [4.162, 9.896, 0.448], [5.155, 3.841, 8.971], [5.859, 3.71, 3.283]]}}, "run_times": ["melt and quench on the learned potential PET-MAD-S 1.6, 6 runs (99 to 104 atoms): 7,031 to 8,059 s each on 4 vCPUs (AMD EPYC).", "r²SCAN+rVV10 relaxation in VASP, 6 runs (99 to 104 atoms): 172 to 389 s each on 16 vCPUs (AMD EPYC, Intel Xeon).", "r²SCAN response to a field in VASP, 4 runs (99 to 104 atoms): 761 to 1,261 s each on 16 vCPUs (AMD EPYC, Intel Xeon).", "r²SCAN+rVV10 force constants in VASP, 4 runs (99 to 104 atoms): 368 to 844 s each on 16 vCPUs (AMD EPYC, Intel Xeon).", "r²SCAN+rVV10 elastic constants in VASP, 6 runs (99 to 104 atoms): 587 to 1,100 s each on 16 vCPUs (AMD EPYC, Intel Xeon).", "HSE06 levels in VASP, 4 runs (99 to 104 atoms): 102 to 141 s each on 16 vCPUs (AMD EPYC, Intel Xeon).", "r²SCAN optical spectrum in VASP, 4 runs (99 to 104 atoms): 335 to 891 s each on 16 vCPUs (AMD EPYC, Intel Xeon).", "r²SCAN response to a field in VASP (again, by damped steps, as the Born charges had missed their sum rule) (102 atoms): 1,218 s on 16 vCPUs (AMD EPYC)."]}